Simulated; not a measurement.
{"formula": "KLiSeCl6", "space_group": "P312", "property": "orbital make-up of the electronic states", "method": {"name": "r²SCAN+rVV10, with Löwdin's projections of the states", "program": "our DFT code", "known_error": "In our tests on 61 crystals, our DFT code and VASP agreed within 0.05 eV on a centre and 1 point on a share nine times in ten, but another choice of orbitals often changes a share by 10 to 60% of itself, and typically moves a centre by 0.1 eV, or by 0.3 for an early metal's d and 0.7 for a metal's p."}, "notes": ["Our DFT code projects the states on free atoms' orbitals, made orthogonal by Löwdin's method, and our own script averages over energy, so counts and shares are approximate.", "A shell's centre is the mean energy of the middle 80% of its filled states, over all its element's atoms, and its marks are the means around their 10% and 90% points. Its count includes its share of the bonds, so a formally empty shell has one too.", "Energies are from the valence-band top, and states are counted down to −17 eV. A shell may have gaps between its marks, so its centre is a mean and needn't be a level. Weight in a distant band can pull a mark far out, and the centre too.", "The shares of the highest filled and the lowest empty state are means over any states that are degenerate with them. Those within 0.3 eV can differ, since a flatter band nearby can outweigh that state.", "The rest of the states lies in shells that aren't named, such as most elements' outer s, or in no orbital, as between the atoms. Most metals' empty p shells aren't projected on, so their neighbours' counts and shares take in part of that weight.", "These states are calculated without spin–orbit coupling, which would split Se 4p.", "The remaining notes are on the crystal's structure and ground state.", "The gap of a halide in r²SCAN+rVV10 is typically 25 to 35% too narrow, by our tests."], "structure": {"cell": {"a": 6.411, "c": 6.743}, "sites": [["K", "1a", 0, 0, 0], ["Li", "1d", "1/3", "2/3", 0.5], ["Se", "1f", "2/3", "1/3", 0.5], ["Cl", "6l", 0.3743, 0.0127, 0.7075]], "relaxed_in": "r²SCAN+rVV10", "starting_structure": "a calculated one from the Alexandria database"}, "values": {"filled_shells": {"K 3p": {"electrons_per_atom": 6.0, "centre_eV": -11.28, "lower_mark_eV": -11.5, "upper_mark_eV": -11.1}, "Se 4p": {"electrons_per_atom": 2.9, "centre_eV": null, "lower_mark_eV": null, "upper_mark_eV": -4.6}, "Cl 3p": {"electrons_per_atom": 5.4, "centre_eV": -1.31, "lower_mark_eV": -3.7, "upper_mark_eV": -0.3}}, "shares_within_0.3_eV_of_the_valence_band_top_percent": {"Cl 3p": 87, "the rest": 13}, "shares_within_0.3_eV_of_the_conduction_band_bottom_percent": {"Se 4p": 47, "Cl 3p": 44, "the rest": 9}, "shares_of_the_highest_filled_state_percent": {"Cl 3p": 87, "the rest": 13}, "shares_of_the_lowest_empty_state_percent": {"Se 4p": 47, "Cl 3p": 43, "the rest": 10}}, "ground_state": {"method": "r²SCAN+rVV10", "program": "our DFT code", "energy_above_hull_meV_per_atom": 51, "magnetic_order": "none"}, "notes_on_the_results": {"notes": ["Part of Se 4p lies far down, among the s bands, which pull its lower mark down to −13.8 eV, and can pull its centre too, which comes out at −5.50 eV, so neither is given as a value.", "The highest energy at which K 3p holds most of the states is −11.02 eV, and the next band begins 6.20 eV above that."]}, "run_times": {"this_property": ["Our DFT code, r²SCAN+rVV10 single point with density of states (9 atoms, 100 k-points, 900-point k-mesh for the density of states): 20 s on 16 vCPUs (Intel Xeon)."]}}